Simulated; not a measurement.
{"formula": "YbTe", "space_group": "Fm-3m", "property": "relaxed structure and ground state", "method": {"name": "r²SCAN", "program": "VASP 6.6.1", "in_general": "The crystal is relaxed with density functional theory in VASP, a plane-wave PAW code, using r²SCAN, a meta-GGA functional, with spin. DFT starts from a learned potential's guess (PET-MAD or PET-OMat) where that lies near the starting structure, and from the starting structure too where the guess goes far. A few collinear magnetic orders are tried wherever a moment survives, and the relaxation keeps the starting symmetry unless such an order lowers it. All this is at 0 K, for perfectly ordered crystals, without zero-point energy, spin–orbit coupling, a Hubbard U or long-range dispersion forces. VASP gives the energies, forces and stresses, and our own optimiser moves the atoms and the cell, with the stress corrected for the finite cutoff.", "caveats": ["r²SCAN binds trivalent Yb too weakly, by about 0.6 eV for each Yb atom beyond its usual error, and divalent YbCl₂ by 0.4, in our tests against measurement."]}, "notes": ["r²SCAN binds trivalent Yb too weakly, by about 0.6 eV for each Yb atom beyond its usual error, and divalent YbCl₂ by 0.4, in our tests against measurement."], "caution": "Some of these results are doubtful; see the notes after them.", "structure": {"cell": {"a": 6.271}, "sites": [["Yb", "4a", 0, 0, 0], ["Te", "4b", 0.5, 0.5, 0.5]], "relaxed_in": "r²SCAN", "starting_structure": "a measured one from the Crystallography Open Database", "before_relaxation": {"space_group": "Fm-3m", "cell": {"a": 6.366}, "sites": [["Yb", "4a", 0, 0, 0], ["Te", "4b", 0.5, 0.5, 0.5]]}}, "values": {"volume_Å3_per_atom": 30.82, "density_g_per_cm3": 8.1, "formation_energy_eV_per_atom": -1.817, "cohesive_energy_eV_per_atom": 3.98, "band_gap_eV": 0.0, "magnetic_order": "none"}, "measured": ["Measured at an unlisted temperature: a = 6.366 Å (Colloques Internationaux du Centre National de la Recherche Scientifique 157, 397, 1967; COD 1540129). The relaxed volume is 4.4% smaller."], "notes_on_the_results": {"notes": ["Relaxed YbTe: space group Fm-3m, 2 atoms in the primitive cell, 30.82 Å³ per atom, 8.10 g/cm³", "Neighbours: Yb has 6 Te at 3.14 Å [YbTe₆ octahedron]. Te has 6 Yb at 3.14 Å.", "Formation energy: −1.817 eV per atom, from fcc Yb (space group Fm-3m) and trigonal Te (space group P3_121).", "Magnetism: no moments. No lower state came from starting with parallel spins.", "Band gap (r²SCAN): none, as the valence and conduction bands overlap, by at least 0.15 eV. The density of states at the Fermi level, averaged over about 0.1 eV, is 0.45 per eV per atom. But r²SCAN puts ytterbium's filled 4f states too high, which often closes a gap. The electrons here nearly fill whole bands, so the real crystal may well be a semiconductor."], "on_the_method": {"caveats": ["The density of states at the Fermi level, averaged over about 0.1 eV, is 0.45 per eV per atom. But r²SCAN puts ytterbium's filled 4f states too high, which often closes a gap."]}}, "run_times": {"this_calculation": ["VASP, r²SCAN single point, 3 runs (2 atoms, light settings): from 34 s (9×9×9 k-mesh) to 48 s (4×4×4 k-mesh, spin-polarised) on 4 vCPUs (AMD EPYC), summing to 2.1 min.", "The learned potential PET-OMat, finite-difference Hessian to precondition DFT's relaxation, 2 runs (2 atoms): 7 to 9 s each on 4 vCPUs (AMD EPYC).", "VASP, r²SCAN relaxation, 2 runs (2 atoms): 4.9 min (9×9×9 k-mesh, 4 steps) and 9.6 min (12×12×12 k-mesh, 9 steps) on 4 vCPUs (AMD EPYC).", "VASP, r²SCAN single point with band energies (2 atoms, 9×9×9 k-mesh, bands at 72 k-points): 51 s on 4 vCPUs (AMD EPYC).", "Together these used 71 vCPU-minutes."]}}